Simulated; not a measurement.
{"formula": "GaSb", "space_group": "F-43m", "property": "a dopant's or impurity's charge states, levels and formation energy", "of": {"defect": "Au on Ga's site"}, "series": ["Guests on Ga's site in GaSb (F-43m)", "Au on Ga's site in different crystals"], "results": {"r²SCAN+rVV10": {"method": {"name": "r²SCAN+rVV10 supercell at one k-point, searched from several starting structures in PBEsol, corrected for its size, and set against HSE06's band edges, with the energies of the states that are stable or nearly so from a larger supercell of 128 atoms at four k-points", "program": "VASP 6.6.1 for the supercells and the alignment of the band edges, and our DFT code for the host's permittivities, gap in HSE06 and competing phases, with our own scripts for the search, the relaxations and the size correction", "known_error": "As it's run here, against 33 measured levels of 4d and 5d metals on a site (21 in Si or Ge), this method was 0.18 eV off on average, or 14% of the gap (35% at worst), and mostly too high, where guessing mid-gap is 26% off. Any that it didn't find in the gap (5) count as at its edge. That passed our mark. The tests of the method as it's run here weren't blind: the calculation, and our rules for which values count, were refined after results on those cases had been seen, though nothing was fitted to them. Formation energies were checked only for 8 interstitial 3d metals in Si, and were 0.43 eV (16%) from measured ones on average, and mostly too low.", "formation_energies": "They are VASP's, all raised by 0.08 eV, which is our DFT code's difference from it on single points at a charge of −2, each with its own elements. That is because VASP's PAW files here are lighter."}, "values": {"host_band_gap_in_HSE06_eV": 0.88, "stable_charges": [0, -1, -2], "transition_levels": [{"charges": "0/-1", "above_valence_band_eV": 0.2, "below_conduction_band_eV": 0.68}, {"charges": "-1/-2", "below_conduction_band_eV": 0.45}], "formation_energy_with_fermi_level_at_valence_band_top_eV": {"0": 1.28, "-1": 1.48, "-2": 1.91}, "formation_energy_with_fermi_level_in_mid_gap_eV": 1.03, "growth_for_these_energies": {"favours_the_defect": "most", "chemical_potentials_from_elements_at_0_K_eV": {"Au": -0.06, "Ga": -0.37}, "in_equilibrium_with": ["solid AuSb₂ from the Materials Project", "solid AuGa from the Materials Project"]}, "unpaired_electrons": {"0": null, "-1": 1, "-2": 0}}, "bader_charges": {"method": "Bader's partition of r²SCAN+rVV10's density in our DFT code, on VASP's structures and spins, in units of e. They are usually much smaller than formal charges.", "by_the_cell's_charge": {"0": {"atom_that_it_replaces": 0.37, "nearest_neighbours": [{"element": "Sb", "count": 4, "mean_charge": -0.11, "in_the_perfect_crystal": -0.37}]}, "−1": {"guest": -0.64, "atom_that_it_replaces": 0.37, "nearest_neighbours": [{"element": "Sb", "count": 4, "mean_charge": -0.14, "in_the_perfect_crystal": -0.37}]}, "−2": {"guest": -0.68, "atom_that_it_replaces": 0.37, "nearest_neighbours": [{"element": "Sb", "count": 4, "mean_charge": -0.17, "in_the_perfect_crystal": -0.37}]}}}, "second_code": {"method": "Our DFT code repeated the stable states in r²SCAN+rVV10 as single points on VASP's structures and spins, with its own PAW files and its own energies of the elements. It then searched each for a lower electronic state, with the spin free and the atoms held. The structures, the band edges, any change in a larger supercell and any hydrogen-like estimate are taken from the first calculation, so those aren't checked.", "levels_above_valence_band": {"(0/−1)": {"VASP_eV": 0.2, "dft_eV": 0.2, "difference_as_percent_of_the_gap": 0.0}, "(−1/−2)": {"dft_eV": 0.43, "difference_as_percent_of_the_gap": 0.2}}, "formation_energy_from_the_elements_in_mid_gap": {"VASP_eV": 1.26, "dft_eV": 1.33, "difference_as_percent": 6.1}, "search_by_charge": {"0": "It found no state more than 0.05 eV lower.", "−1": "It found no state more than 0.05 eV lower.", "−2": "It found no state more than 0.05 eV lower."}}}, "HSE06": {"method": {"name": "HSE06 supercell at one k-point, with the atoms relaxed from where r²SCAN+rVV10 left them after a search in PBEsol, and corrected for its size, with r²SCAN+rVV10's changes of energy in a larger supercell of 128 atoms at four k-points", "program": "Our DFT code, after the semilocal runs in VASP 6.6.1, with our own scripts for the search, the relaxations and the size correction", "known_error": "As it's run here, against 33 measured levels of 4d and 5d metals on a site (21 in Si or Ge), this method was 0.12 eV off on average, or 10% of the gap (32% at worst), and mostly too high, where guessing mid-gap is 26% off. Any that it didn't find in the gap (6) count as at its edge. That passed our mark. The tests of the method as it's run here weren't blind: the calculation, and our rules for which values count, were refined after results on those cases had been seen, though nothing was fitted to them."}, "values": {"host_band_gap_eV": 0.88, "stable_charges": [0, -1, -2], "transition_levels": [{"charges": "0/-1", "above_valence_band_eV": 0.25, "doubt": "Its hole may be widely spread, which in so small a cell makes it too deep"}, {"charges": "-1/-2", "above_valence_band_eV": 0.51, "below_conduction_band_eV": 0.37, "doubt": "Its hole may be widely spread, which in so small a cell makes it too deep"}]}}, "DD-RSH-CAM": {"method": {"name": "DD-RSH-CAM supercell at one k-point, with the atoms relaxed from where r²SCAN+rVV10 left them after a search in PBEsol, and corrected for its size, with r²SCAN+rVV10's changes of energy in a larger supercell of 128 atoms at four k-points", "program": "Our DFT code, after the semilocal runs in VASP 6.6.1, with our own scripts for the search, the relaxations and the size correction", "known_error": "As it's run here, against 31 measured levels of 4d and 5d metals on a site (21 in Si or Ge), this method was 0.17 eV off on average, or 13% of the gap (32% at worst), and mostly too high, where guessing mid-gap is 25% off. Any that it didn't find in the gap (6) count as at its edge. That passed our mark. It gave no value for 2 more. The tests of the method as it's run here weren't blind: the calculation, and our rules for which values count, were refined after results on those cases had been seen, though nothing was fitted to them."}, "values": {"host_band_gap_eV": 1.01, "stable_charges": [0, -1, -2], "transition_levels": [{"charges": "0/-1", "above_valence_band_eV": 0.29, "below_conduction_band_eV": 0.72, "doubt": "Its hole may be widely spread, which in so small a cell makes it too deep"}, {"charges": "-1/-2", "above_valence_band_eV": 0.53, "below_conduction_band_eV": 0.48, "doubt": "Its hole may be widely spread, which in so small a cell makes it too deep"}]}}}, "formation_energy_from_the_elements_in_mid_gap": {"about": "The guest comes from its element at 0 K, and any atom that it replaces returns to its own, so no compound limits their chemical potentials. The Fermi level is in the middle of HSE06's gap, and each method has its own lowest charge there. The elements have r²SCAN's structures and magnetic orders in each method, but for weak moments and moves worth under 0.05 eV, and any change that r²SCAN found in a larger supercell is added in each. Unless it's noted otherwise, the r²SCAN and rev-vdW-DF2 values are VASP's, shifted by our DFT code's difference from it on single points in r²SCAN. The HSE06 value comes from the same code and supercells as its levels, with no dispersion forces. The rev-vdW-DF2 value comes from single points in VASP on r²SCAN's structures and spins, at each charge within 0.5 eV of the lowest in r²SCAN. HSE06's and rev-vdW-DF2's formation energies haven't been checked against measurements. The charge in mid-gap is −2 in r²SCAN+rVV10, −1 in HSE06, −2 in rev-vdW-DF2.", "r²SCAN+rVV10": {"program": "VASP, shifted towards our DFT code", "charge": -2, "energy_eV": 1.33}, "HSE06": {"program": "our DFT code", "charge": -1, "energy_eV": 1.19, "by_charge_with_fermi_level_at_valence_band_top_eV": {"0": 1.38, "−1": 1.63, "−2": 2.14}}, "rev-vdW-DF2": {"program": "VASP, shifted towards our DFT code", "charge": -2, "energy_eV": 1.18}, "agreement": {"on_the_sign": "they agree", "spread_eV": 0.15, "spread_as_percent_of_the_mean_size": 12}}, "explaining_quantities": {"about": "These are for the first supercell, and the charges that came out stable, except those whose energy is only an estimate. Each functional relaxes from the last one's structure, and stops once it's predicted to gain under 8 meV more (16 in r²SCAN, after its first step), so distances may be a few hundredths of an Å off its own minimum, or still the last one's. One k-point can split bonds that should be equal, by as much as 6% for a soft centre in a narrow gap, and so a splitting of that size doesn't show a real distortion. A guest's move off its site may be false too. Orbitals are Kohn–Sham ones at the supercell's one k-point, which misses the band edges, and count from that functional's own valence-band top with no correction for the cell's charge, so they aren't transition levels. The nearest atoms needn't all be bonded.", "host_band_edges_on_r²SCAN+rVV10's_structure_with_the_mean_potentials_aligned": {"r²SCAN+rVV10": {"valence_band_top_eV": 0.0, "conduction_band_bottom_eV": 0.5}, "HSE06": {"valence_band_top_eV": -0.2, "conduction_band_bottom_eV": 0.67}}, "host_static_permittivity_in_r²SCAN_principal_values": [16.3, 16.3, 16.3], "r²SCAN+rVV10": {"moments_and_shares": "within VASP's atomic spheres", "nearest_atoms_of_the_replaced_atom_Å": {"Sb": [2.64, 2.64, 2.64, 2.64]}, "by_charge": {"0": {"is_settled": false, "no_atom_moved_in_this_functional": true, "nearest_atoms_Å": {"Sb": [2.59, 2.59, 2.64, 2.64]}, "guest_off_its_site_Å": 0.01, "largest_move_of_a_host_atom_Å": 0.08, "the_cell's_moment_μB": 0, "highest_filled_orbital": {"eV": -0.26, "percent_on_the_guest": 18}, "lowest_empty_orbital": {"eV": 0.26, "percent_on_the_guest": 13}}, "-1": {"no_atom_moved_in_this_functional": true, "nearest_atoms_Å": {"Sb": [2.6, 2.6, 2.63, 2.63]}, "guest_off_its_site_Å": 0.01, "largest_move_of_a_host_atom_Å": 0.06, "the_cell's_moment_μB": 1, "moment_on_the_guest_μB": 0.09, "highest_filled_orbital": {"eV": 0.16, "percent_on_the_guest": 12}, "lowest_empty_orbital": {"eV": 0.36, "percent_on_the_guest": 16}}, "-2": {"no_atom_moved_in_this_functional": true, "nearest_atoms_Å": {"Sb": [2.6, 2.6, 2.6, 2.6]}, "guest_off_its_site_Å": 0.01, "largest_move_of_a_host_atom_Å": 0.07, "the_cell's_moment_μB": 0, "highest_filled_orbital": {"eV": 0.27, "percent_on_the_guest": 16}, "lowest_empty_orbital": {"eV": 1.25, "percent_on_the_guest": 0}}}}, "HSE06": {"moments_and_shares": "Hirshfeld's and Voronoi's, in our DFT code", "nearest_atoms_of_the_replaced_atom_Å": {"Sb": [2.64, 2.64, 2.64, 2.64]}, "by_charge": {"0": {"nearest_atoms_Å": {"Sb": [2.62, 2.62, 2.67, 2.67]}, "guest_off_its_site_Å": 0.02, "largest_move_of_a_host_atom_Å": 0.1, "the_cell's_moment_μB": 0, "highest_filled_orbital": {"eV": -0.3, "percent_on_the_guest": 14}, "lowest_empty_orbital": {"percent_on_the_guest": 12}}, "-1": {"nearest_atoms_Å": {"Sb": [2.62, 2.63, 2.66, 2.66]}, "guest_off_its_site_Å": 0.02, "largest_move_of_a_host_atom_Å": 0.06, "the_cell's_moment_μB": 1, "moment_on_the_guest_μB": 0.15, "highest_filled_orbital": {"eV": 0.11, "percent_on_the_guest": 9}, "lowest_empty_orbital": {"eV": 0.59, "percent_on_the_guest": 15}}, "-2": {"nearest_atoms_Å": {"Sb": [2.62, 2.62, 2.63, 2.63]}, "guest_off_its_site_Å": 0.01, "largest_move_of_a_host_atom_Å": 0.06, "the_cell's_moment_μB": 0, "highest_filled_orbital": {"eV": 0.23, "percent_on_the_guest": 12}, "lowest_empty_orbital": {"eV": 1.66, "percent_on_the_guest": 0}}}}, "DD-RSH-CAM": {"moments_and_shares": "Hirshfeld's and Voronoi's, in our DFT code", "nearest_atoms_of_the_replaced_atom_Å": {"Sb": [2.64, 2.64, 2.64, 2.64]}, "by_charge": {"0": {"nearest_atoms_Å": {"Sb": [2.62, 2.62, 2.67, 2.67]}, "guest_off_its_site_Å": 0.01, "largest_move_of_a_host_atom_Å": 0.09, "the_cell's_moment_μB": 0, "highest_filled_orbital": {"eV": -0.26, "percent_on_the_guest": 13}, "lowest_empty_orbital": {"eV": 0.46, "percent_on_the_guest": 10}}, "-1": {"nearest_atoms_Å": {"Sb": [2.62, 2.62, 2.66, 2.66]}, "guest_off_its_site_Å": 0.01, "largest_move_of_a_host_atom_Å": 0.05, "the_cell's_moment_μB": 1, "moment_on_the_guest_μB": 0.13, "highest_filled_orbital": {"eV": 0.13, "percent_on_the_guest": 9}, "lowest_empty_orbital": {"eV": 0.6, "percent_on_the_guest": 13}}, "-2": {"nearest_atoms_Å": {"Sb": [2.62, 2.62, 2.63, 2.63]}, "guest_off_its_site_Å": 0.01, "largest_move_of_a_host_atom_Å": 0.07, "the_cell's_moment_μB": 0, "highest_filled_orbital": {"eV": 0.25, "percent_on_the_guest": 12}, "lowest_empty_orbital": {"eV": 1.65, "percent_on_the_guest": 0}}}}}, "structure": {"host": {"relaxed_in": "r²SCAN+rVV10", "relaxed_by": "our DFT code", "cell": {"a": 6.105}, "sites": [["Ga", "4a", 0, 0, 0], ["Sb", "4c", 0.25, 0.25, 0.25]], "starting_structure": "a calculated one from the Materials Project"}, "defect_in_r²SCAN+rVV10": {"supercell_vectors_Å": [[9.157, 0.0, -9.157], [0.0, 9.157, -9.157], [9.157, 9.157, 0.0]], "the_16_nearest_atoms_from_the_guest_by_charge_Å": {"0, not settled": [["Sb", 1.5, 1.47, 1.51], ["Sb", -1.5, 1.48, -1.51], ["Sb", -1.48, -1.59, 1.5], ["Sb", 1.49, -1.59, -1.49], ["Ga", -3.01, 0.0, 3.01], ["Ga", 3.01, 0.01, -3.01], ["Ga", -3.03, 0.04, -3.04], ["Ga", 3.04, 3.04, 0.05], ["Ga", 3.04, 0.04, 3.04], ["Ga", 0.04, 3.05, 3.04], ["Ga", -3.04, 3.05, -0.04], ["Ga", -0.04, 3.05, -3.04], ["Ga", -3.05, -3.06, 0.01], ["Ga", 3.05, -3.06, 0.0], ["Ga", 0.02, -3.07, -3.05], ["Ga", 0.0, -3.07, 3.06]], "-1": [["Sb", 1.5, 1.48, 1.51], ["Sb", -1.5, 1.49, -1.51], ["Sb", -1.49, -1.56, 1.51], ["Sb", 1.5, -1.56, -1.5], ["Ga", 3.03, -0.02, -3.02], ["Ga", -3.02, -0.03, 3.03], ["Ga", -3.03, 0.04, -3.03], ["Ga", 3.04, 3.03, 0.05], ["Ga", -3.04, 3.04, -0.05], ["Ga", 3.04, 0.04, 3.04], ["Ga", 0.05, 3.04, 3.04], ["Ga", -0.05, 3.04, -3.04], ["Ga", -3.04, -3.06, 0.03], ["Ga", 0.03, -3.06, -3.04], ["Ga", 3.05, -3.06, -0.02], ["Ga", -0.02, -3.06, 3.05]], "-2": [["Sb", -1.5, 1.51, -1.49], ["Sb", 1.51, -1.49, -1.51], ["Sb", 1.5, 1.5, 1.5], ["Sb", -1.51, -1.49, 1.51], ["Ga", -3.02, 0.05, -3.02], ["Ga", 3.03, 0.05, 3.03], ["Ga", 0.04, 3.02, 3.04], ["Ga", -0.04, 3.03, -3.03], ["Ga", 3.03, 3.03, 0.04], ["Ga", -0.06, -3.03, 3.03], ["Ga", 3.03, -3.03, -0.06], ["Ga", -3.03, 3.03, -0.04], ["Ga", -3.03, -3.04, 0.07], ["Ga", 0.06, -3.04, -3.03], ["Ga", 3.05, -0.06, -3.05], ["Ga", -3.05, -0.06, 3.05]]}}}, "notes": {"on all the methods": ["Charges from +2 to −2 were calculated, in a supercell of 54 atoms whose images lie 12.9 Å apart. There, at one mean-value k-point, away from Γ, VASP relaxed 32 defect structures with PBEsol, and then, with r²SCAN+rVV10, the best at each charge that the defect held. A relaxation stops, often at its first step in the second functional, once it is predicted to gain under 4 meV more in the first or 8 meV in the second (16 after its first step), and that gain is counted. One that runs out of steps may have up to 50 meV left. The size correction (after Kumagai and Oba) uses a static permittivity of 16.3. Across a direct gap of only 0.53 eV that permittivity may be too large, and so the correction too small. Of the structures in PBEsol, 16 began from random distortions, at charges of +1, 0, −1 and −2. Where PBEsol left other forms near the best there, the lowest few were relaxed in r²SCAN+rVV10 too. That stage found no clearly lower state that is counted.", "An electron that might trap itself beside it wasn't sought.", "Only the nearest neighbours are listed, so longer bonds may be left out.", "Every value leaves out spin–orbit coupling, which in r²SCAN+rVV10 narrows the host's gap by 0.22 eV (42%). It is strong in the 5d shell of Au, so any level or spin that involves that shell is less sure.", "The host was relaxed with its symmetry kept. On a coarser k-mesh that both codes took, VASP's gap with the supercell's PAW files differs from our DFT code's in HSE06 by +0.007 eV (+0.8%), and in DD-RSH-CAM by +0.060 eV (+5.9%). The conduction-band bottom is set by our DFT code's gap, so depths below it from VASP's cells would change by as much against VASP's own.", "DD-RSH-CAM's share of exact exchange comes from the electronic permittivity in r²SCAN, and wasn't made self-consistent. Fitted to the screening in the random-phase approximation on r²SCAN's bands, its inverse range is 1.16 Å⁻¹.", "The search can still miss a lower structure. In 91 settled defects of a random sample, twelve further random starting structures at each charge that they held lowered the least energy at some Fermi level by over 0.1 eV in 11, in r²SCAN's first supercell. The median of those falls was 0.4 eV (17% of the gap), and the largest 1.9 eV. Counting unstable charges too, 27 of 424 states fell by over 0.1 eV. This record's values include no such further random structures.", "To scale any error here, 0.1 eV is 11% of this crystal's gap in HSE06. The tests and other runs of ours that the methods' notes cite mostly used earlier builds of the programs."], "on r²SCAN+rVV10": ["Aligned by the mean electrostatic potential, HSE06's valence-band top lies 0.20 eV below r²SCAN+rVV10's, and its conduction-band bottom 0.18 eV above r²SCAN+rVV10's, whose gap is 0.50 eV with the supercell's settings. Unless it is said below, a deep level stays put while those edges move, so its depth changes by that edge's shift.", "With r²SCAN+rVV10, VASP also relaxed the states that are stable or nearly so in a larger supercell, of 128 atoms whose images lie 17.3 Å apart, and corrected them likewise. That changed their energies by +0.06 eV at +1, +0.16 eV at 0, +0.09 eV at −1 and −0.03 eV at −2. In that cell they and the perfect crystal were last relaxed with four k-points in place of one, which by itself changed their energies by up to 0.01 eV, except that a state with a trapped or a widely spread carrier kept one, and takes that change from a state without it. The results include those changes, while the structures and the relaxation that follows a capture are the first cell's. Any other charge takes the change of the nearest one that was repeated. Counting from the valence-band top, the first cell alone gave (0/−1) at 0.27 eV; (−1/−2) at 0.54 eV. A still larger cell might move (−1/−2) by up to as much again, either way.", "At a charge of 0 and −1 the hole has a wide orbital made of the band's own states, so that hole's energy is counted from the valence-band top, and moves with it from r²SCAN to HSE06.", "At a charge of 0, it has 4 Sb at 2.59 to 2.64 Å, where Ga had 4 Sb at 2.64 Å. At a charge of −1, with one unpaired electron and 51% of the atoms' spin on one Au and three Sb, it has 4 Sb at 2.60 to 2.63 Å, where Ga had 4 Sb at 2.64 Å. At a charge of −2, it has 4 Sb at 2.60 Å, where Ga had 4 Sb at 2.64 Å.", "The following capture's numbers are only for information, and aren't settled, since a carrier has a wide orbital, which so small a cell confines. At a charge of −1 the defect can capture an electron from the conduction-band bottom, which frees 0.45 eV. The atoms then move, by 2.1 amu^½ Å in mass-weighted distance, and give 0.08 eV to phonons, so the emission peaks at 0.37 eV. Of that relaxation, 0.02 eV is the correction for the cell's size, mostly for the ions' polarisation beyond it. The motion and its forces are only those within the cell. They relax too little within the cell for the phonons' energy to be told from noise, but by a classical estimate the band is 0.15 eV wide at half its height at 300 K. As it came, that energy is 22 meV, for a Huang–Rhys factor of 3.8, which is only for information. The two states' parabolas cross 0.42 eV up, which is the classical barrier to capture without light. Any error in HSE06's gap passes into these energies.", "Where Au has a partly filled d or f shell, its levels are less sure, since r²SCAN misplaces such a shell. The spin isn't settled, since in the first supercell, with two unpaired electrons the charge of 0 lies only about 0.13 eV higher than with none.", "These numbers aren't settled, and are only for information. With the Fermi level at the valence-band top, the formation energy came out at 1.95 eV at a charge of +2 and 1.45 eV at +1.", "The charge −1 is stable by only 0.11 eV, which is within this method's error, so it may not be stable at all.", "The chemical potentials rest on energies at 0 K in r²SCAN+rVV10, by our DFT code, of the elements, the host and any competing phases, each relaxed within its symmetry and searched for lower magnetic states in small cells. Those phases were picked from lists of known and predicted crystals by earlier calculations and learned potentials' estimates, so one may have been missed. Unmeasured cells that seem to be only the host with a little of the guest weren't counted."], "on HSE06": ["Our DFT code then relaxed the perfect cell and six of the defect's structures in HSE06, on the same lattice but without dispersion forces. The perfect cell's atoms hardly moved. The valence-band top is the perfect cell's highest level, moved by HSE06's step from its k-point to the true top, and the gap of 0.9 eV is HSE06's by our DFT code.", "A carrier is widely spread in the hybrid. In so small a cell such a hole's exchange with itself and the size correction tend to make its level too deep, and it may really be shallow.", "At each structure's end our DFT code searched for a lower electronic state, with the net spin free. The atoms were held in that search, so it can miss a state that is lower only once they have moved. For the states that count it found none more than 0.03 eV lower.", "With r²SCAN+rVV10, VASP also relaxed the states that are stable or nearly so in a larger supercell, of 128 atoms whose images lie 17.3 Å apart, and corrected them likewise. That changed their energies by +0.06 eV at +1, +0.16 eV at 0, +0.09 eV at −1 and −0.03 eV at −2. In that cell they and the perfect crystal were last relaxed with four k-points in place of one, which by itself changed their energies by up to 0.01 eV, except that a state with a trapped or a widely spread carrier kept one, and takes that change from a state without it. HSE06 wasn't run in that cell, and its energies at those charges are given the same changes. A still larger cell might move a level by up to as much again, either way. Any other charge takes the change of the nearest one that was repeated.", "As the Fermi level rises through the gap, the defect's charge goes from 0 to −1, then −2. (0/−1) lies 0.25 eV above the valence-band top and 0.63 eV below the conduction-band bottom. (−1/−2) lies 0.51 eV above the valence-band top and 0.37 eV below the conduction-band bottom. No positive state was found to be stable in the gap (though the crossing (+1/0) lies only 0.09 eV inside the valence band).", "Counting from the valence-band top, the study from r²SCAN+rVV10's energies, in the same gap, has (0/−1) at 0.20 eV; (−1/−2) at 0.42 eV.", "At a charge of 0, it has 4 Sb at 2.62 to 2.67 Å, where Ga had 4 Sb at 2.64 Å. At a charge of −1, with one unpaired electron and 58% of the atoms' spin on three Sb and one Au, it has 4 Sb at 2.62 to 2.66 Å, where Ga had 4 Sb at 2.64 Å. At a charge of −2, it has 4 Sb at 2.63 Å, where Ga had 4 Sb at 2.64 Å.", "The defect's own relaxation in HSE06 gained 0.02 eV at +2, 0.01 eV at +1, 0.02 eV at 0, 0.01 eV at −1 and 0.01 eV at −2. At a charge of 0 a carrier has a wide orbital, which in so small a cell gains up to 0.09 eV too much by exchange with itself, so it may be bound that much less.", "The following capture's numbers are only for information, and aren't settled, since a carrier has a wide orbital, which so small a cell confines. At a charge of −2 the defect can capture a hole from the valence-band top, which frees 0.51 eV. The atoms then move, by 2.2 amu^½ Å in mass-weighted distance, and give 0.08 eV to phonons, so the emission peaks at 0.43 eV. They relax too little within the cell for the phonons' energy to be told from noise, but by a classical estimate the band is 0.15 eV wide at half its height at 300 K. As it came, that energy is 21 meV, for a Huang–Rhys factor of 3.7, which is only for information. The two states' parabolas cross 0.63 eV up, which is the classical barrier to capture without light. Any error in HSE06's gap passes into these energies.", "Where Au has a partly filled d or f shell, its levels are less sure, since its starting structures and spins come from semilocal functionals, and a hybrid too can misplace such a shell."], "on DD-RSH-CAM": ["Our DFT code then relaxed the perfect cell and six of the defect's structures in DD-RSH-CAM, on the same lattice but without dispersion forces. The perfect cell's atoms hardly moved. The valence-band top is the perfect cell's highest level, moved by DD-RSH-CAM's step from its k-point to the true top, and the gap of 1.0 eV is DD-RSH-CAM's by our DFT code. DD-RSH-CAM's share of exact exchange falls from 100% at short range to 7% at long range, which is the inverse of the crystal's electronic permittivity, and is half way between at 0.4 Å.", "A carrier is widely spread in the hybrid. In so small a cell such a hole's exchange with itself and the size correction tend to make its level too deep, and it may really be shallow.", "At each structure's end our DFT code searched for a lower electronic state, with the net spin free. The atoms were held in that search, so it can miss a state that is lower only once they have moved. For the states that count it found none more than 0.03 eV lower.", "With r²SCAN+rVV10, VASP also relaxed the states that are stable or nearly so in a larger supercell, of 128 atoms whose images lie 17.3 Å apart, and corrected them likewise. That changed their energies by +0.06 eV at +1, +0.16 eV at 0, +0.09 eV at −1 and −0.03 eV at −2. In that cell they and the perfect crystal were last relaxed with four k-points in place of one, which by itself changed their energies by up to 0.01 eV, except that a state with a trapped or a widely spread carrier kept one, and takes that change from a state without it. DD-RSH-CAM wasn't run in that cell, and its energies at those charges are given the same changes. A still larger cell might move a level by up to as much again, either way. Any other charge takes the change of the nearest one that was repeated.", "As the Fermi level rises through the gap, the defect's charge goes from 0 to −1, then −2. (0/−1) lies 0.29 eV above the valence-band top and 0.72 eV below the conduction-band bottom. (−1/−2) lies 0.53 eV above the valence-band top and 0.48 eV below the conduction-band bottom. No positive state was found to be stable in the gap (though the crossing (+1/0) lies only 0.06 eV inside the valence band).", "Counting from the valence-band top, the study from r²SCAN+rVV10's energies, in HSE06's gap of 0.9 eV, has (0/−1) at 0.20 eV; (−1/−2) at 0.42 eV. That puts (0/−1) 0.68 eV and (−1/−2) 0.45 eV below HSE06's conduction-band bottom.", "At a charge of 0, it has 4 Sb at 2.62 to 2.67 Å, where Ga had 4 Sb at 2.64 Å. At a charge of −1, with one unpaired electron and 55% of the atoms' spin on three Sb and one Au, it has 4 Sb at 2.62 to 2.66 Å, where Ga had 4 Sb at 2.64 Å. At a charge of −2, it has 4 Sb at 2.63 Å, where Ga had 4 Sb at 2.64 Å.", "The defect's own relaxation in DD-RSH-CAM gained 0.02 eV at +2, 0.00 eV at +1, 0.01 eV at 0, 0.01 eV at −1 and 0.01 eV at −2. At a charge of 0 and −1 a carrier has a wide orbital, which in so small a cell gains up to 0.11 eV too much by exchange with itself, so it may be bound that much less.", "The following capture's numbers are only for information, and aren't settled, since a carrier has a wide orbital, which so small a cell confines. At a charge of −2 the defect can capture a hole from the valence-band top, which frees 0.53 eV. The atoms then move, by 2.2 amu^½ Å in mass-weighted distance, and give 0.07 eV to phonons, so the emission peaks at 0.46 eV. They relax too little within the cell for the phonons' energy to be told from noise, but by a classical estimate the band is 0.14 eV wide at half its height at 300 K. As it came, that energy is 21 meV, for a Huang–Rhys factor of 3.4, which is only for information. The two states' parabolas cross 0.76 eV up, which is the classical barrier to capture without light. Any error in DD-RSH-CAM's gap passes into these energies.", "Where Au has a partly filled d or f shell, its levels are less sure, since its starting structures and spins come from semilocal functionals, and a hybrid too can misplace such a shell."]}, "run_times": ["HSE06 single point, with a search for lower states, in our DFT code, 2 runs (54 atoms): 240 to 276 s each on 8 vCPUs (AMD EPYC).", "HSE06 relaxation, with a search for lower states, in our DFT code, 7 runs (54 atoms): 254 to 1,652 s each on 8 vCPUs (AMD EPYC, Intel Xeon).", "HSE06 band edges of the host in our DFT code (2 atoms): 5 s on 16 vCPUs (Intel Xeon).", "DD-RSH-CAM single point, with a search for lower states, in our DFT code, 2 runs (54 atoms): 286 to 728 s each on 8 vCPUs (AMD EPYC, Intel Xeon).", "DD-RSH-CAM relaxation, with a search for lower states, in our DFT code, 7 runs (54 atoms): 161 to 1,564 s each on 8 vCPUs (AMD EPYC, Intel Xeon).", "DD-RSH-CAM band edges of the host in our DFT code (2 atoms): 6 s on 16 vCPUs (Intel Xeon).", "HSE06 single point of a reference in our DFT code, 2 runs (1 to 4 atoms): 9 to 31 s each on 8 vCPUs (AMD EPYC).", "r²SCAN+rVV10 single point, with a search for lower states, in our DFT code, 4 runs (54 atoms): 55 to 258 s each on 8 vCPUs (AMD EPYC, Intel Xeon).", "r²SCAN+rVV10 single point of a reference in our DFT code, 2 runs (1 to 4 atoms): 5 s each on 8 vCPUs (AMD EPYC, Intel Xeon)."]}